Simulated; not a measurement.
{"fragment": "Zr(cyclo[CCHCHCHCH])(CH3)2Cp", "formula": "ZrC12H15", "abbreviations": {"Cp": "cyclopentadienyl, C5H5"}, "face": "ZrSi₂(021)", "about": "Part of a network of reactions for the thermal atomic layer deposition of ZrSi2 on itself. The slab was cut from the crystal at rev-vdW-DF2's lattice (a = 3.698, b = 14.789, c = 3.674 Å), and is 8.9 Å thick, with its lowest 56% of atoms held and Si outermost. In rev-vdW-DF2 it had the lowest surface energy, by only 2.8%, of 36 endings of 9 low-index faces that aren't polar, each in its smallest cell, at chemical potentials midway between those of the film's equilibria with its two neighbouring solids. In rev-vdW-DF2's tests of this slab with Cl, CO and an adatom, a finer k-mesh than the energies' moved an energy of adsorption by up to 0.02 eV (1.3%), a wider cell (where the site was the same) by 0.03 eV (2.3%), and more held layers by 0.10 eV (7.1%), where the percentages are of those energies' mean size. By rev-vdW-DF2's static energies this ending would take up more Si even at the film's Si-poor limit, so a lone fragment here binds to a face that would probably be partly covered.", "method": "Plane-wave PAW DFT. rev-vdW-DF2 made the structures and vibrations, from starts that learned potentials proposed, and r²SCAN+rVV10, optB88-vdW and RPBE are single points on those structures. optB88-vdW is close kin to rev-vdW-DF2, so their agreement shows little, and RPBE has no dispersion, so it binds large fragments too weakly. A star marks what is adsorbed. Each fragment is alone in its cell on a clean face, where a film that grows is crowded and rough. Energies are electronic, with no zero-point energy unless they say so. The slab is Zr30Si60, with its lowest 50 atoms held, in a cell of 1.53 nm² by 27.5 Å, with a dipole correction. Its k-mesh is 2×2 shifted for structures and 2×2 shifted for energies, which are extrapolated from a Gaussian smearing of 0.2 eV. Each energy had a search for lower electronic states. rev-vdW-DF2's also tested for a magnet, and the other methods have spin only where it found one. Free molecules and solids were relaxed in rev-vdW-DF2 too, in cells and meshes of their own, and each method has one cutoff for them and the slab. Atoms count as bonded within 1.22 times the sum of their covalent radii plus 0.1 Å, and hollows of different stacking aren't told apart. Wavenumbers are with the slab held still, so by the reduced mass the stretch of a bond to one of its atoms is too low, by up to about half where that atom is much the lighter.", "search": "The learned potential PET-MAD relaxed 112 starts, which were made by docking it at random sites. It then tried 96 changes to the lowest. Another learned potential relaxed 144 more starts. DFT relaxed 4 of the proposed structures.", "known_errors": ["Against 9 binding energies of H, O and small molecules on Ru, Rh and Ir, derived from measurements, the mean absolute error was 0.33 eV (29% of the mean size) in rev-vdW-DF2, 0.49 (43%) in r²SCAN+rVV10, 0.33 (29%) in optB88-vdW and 0.29 (25%) in RPBE. In rev-vdW-DF2, all of them were too strong. RPBE's error is mostly that of NH₃ and two alkanes, which it binds too weakly or not at all. In rev-vdW-DF2, 7 differences between them of over 0.2 eV (0.61 on average) were 25% off, and 100% had the right sign. So rev-vdW-DF2 missed our pass mark (0.2 eV and 25%, with differences under 50% off and 85% right in sign). Trends between faces are barely tested. No measured case had a halogen, a precursor or a large ligand, or was on Mo or a compound.", "In all 26 whole reactions that were checked against tabulated enthalpies (of metal halides, carbonyls and RuO₄), all four methods put the way from the gaseous precursor to the film too far uphill, by a mean 1.6 to 1.9 eV a molecule (47% to 57% of the mean size). Their spread doesn't show this error, and how it's shared among the steps is unknown.", "A random 75 early fragments were searched again, about three times as hard and from another seed. In rev-vdW-DF2 that found a state over 0.1 eV lower (3% of a mean formation energy) in 6 of them, by at most 0.8 eV. The larger ones among them had had about 50 to 65 starts on PET-MAD, where later ones have 112."], "first_starts_that_became_something_else_on_PET-MAD": {"Zr(cyclo[CCHCHCHCH])(CH3)(Cp)* + CH3*": 19, "Zr([CH]1[CH][CH][C]([CH]2[CH][CH][CH][CH]2)[CH]1)(CH3)2*": 4, "Zr(MeCp)(CH3)(Cp)*": 4, "Zr(cyclo[CCHCHCHCH])(Cp)* + 2 CH3*": 2, "others": 8}, "formation_energy_eV": {"reaction": "Zr(solid) + 12 CH4(g) → Zr(cyclo[CCHCHCHCH])(CH3)2(Cp)* + 16.5 H2(g)", "rev-vdW-DF2": 9.47, "r²SCAN+rVV10": 10.55, "optB88-vdW": 9.29, "RPBE": 12.96, "range": "3.67 eV, 35% of their mean size (1.26 eV without RPBE)", "signs": "agree"}, "in_rev-vdW-DF2": {"bonded": "C to 1 Si and 1 Zr; H to 1 Zr; C to 1 Si", "bonds_to_the_slab_Å": {"C2–Si(s)": [1.95], "C2–Zr(s)": [2.71], "H4–Zr(s)": [2.35], "C20–Si(s)": [1.89]}, "own_bonds_Å": {"Zr1–C2": 2.73, "Zr1–H5": 2.29, "Zr1–C6": 2.32, "Zr1–C10": 2.5, "Zr1–C12": 2.5, "C10–C12": 1.42, "Zr1–C14": 2.52, "C12–C14": 1.42, "Zr1–C16": 2.54, "C14–C16": 1.42, "Zr1–C18": 2.5, "C10–C18": 1.42, "C16–C18": 1.42, "Zr1–C20": 2.49, "Zr1–C21": 2.46, "C20–C21": 1.43, "Zr1–C23": 2.5, "C21–C23": 1.42, "Zr1–C25": 2.53, "C23–C25": 1.41, "Zr1–C27": 2.5, "C20–C27": 1.44, "C25–C27": 1.42}, "bader_charge_e": -1.05, "bader_charges_e": {"Zr1": 1.88, "C2": -0.8, "C6": -0.4, "C10": -0.14, "C12": -0.16, "C14": -0.17, "C16": -0.12, "C18": -0.14, "C20": -0.81, "C21": -0.17, "C23": -0.15, "C25": -0.1, "C27": -0.2}, "work_function_eV": {"clean": 4.93, "with_it": 3.81}, "d_band_centre_of_the_bonded_atoms_when_clean_eV": 1.31, "largest_move_of_a_slab_atom_Å": 0.19, "poses_and_their_eV_above_it_on_the_structures_mesh": [["C to 1 Si and 1 Zr; H to 1 Zr; C to 1 Si", 0.0], ["C to 1 Si (×2)", 0.02], ["C to 1 Si (×2)", 0.31]], "structure_Å": "Zr1 0.00 0.00 2.76; C2 2.10 -0.37 1.05; H3 2.11 -1.07 1.90; H4 3.20 -0.12 1.02; H5 1.64 0.62 1.30; C6 1.85 0.77 3.93; H7 2.63 -0.01 3.99; H8 2.30 1.65 3.44; H9 1.61 1.06 4.97; C10 -1.54 -1.34 4.21; H11 -2.49 -0.91 4.51; C12 -1.31 -2.11 3.04; H13 -2.05 -2.36 2.28; C14 0.05 -2.51 3.04; H15 0.53 -3.12 2.27; C16 0.67 -1.98 4.20; H17 1.71 -2.11 4.48; C18 -0.31 -1.24 4.92; H19 -0.14 -0.71 5.85; C20 -1.20 1.62 1.29; C21 -2.09 1.22 2.33; H22 -3.00 0.65 2.18; C23 -1.61 1.73 3.57; H24 -2.09 1.62 4.54; C25 -0.41 2.43 3.32; H26 0.21 2.94 4.06; C27 -0.14 2.35 1.93; H28 0.76 2.76 1.46; Zr(s) 3.18 0.84 -1.13; Si(s) 1.31 -1.23 -0.51; Si(s) -1.45 1.20 -0.54"}, "run_times": ["a search for a fragment's poses with the learned potential PET-MAD (118 atoms): 1,406 s on 16 vCPUs (AMD EPYC).", "relaxations with a learned potential, and not DFT (118 atoms): 51 s on one shared H100.", "rev-vdW-DF2 relaxation of a slab, 5 runs (90 to 118 atoms): 52 to 451 s each on 16 vCPUs (AMD EPYC).", "rev-vdW-DF2 single point on a slab, with a search for lower electronic states, 4 runs (90 to 118 atoms): 38 to 827 s each on 16 vCPUs (AMD EPYC, Intel Xeon).", "r²SCAN+rVV10 single point on a slab, with a search for lower electronic states, 2 runs (90 to 118 atoms): 129 to 177 s each on 16 vCPUs (AMD EPYC).", "optB88-vdW single point on a slab, with a search for lower electronic states, 2 runs (90 to 118 atoms): 34 to 42 s each on 16 vCPUs (AMD EPYC, Intel Xeon).", "RPBE single point on a slab, with a search for lower electronic states, 2 runs (90 to 118 atoms): 34 to 39 s each on 16 vCPUs (AMD EPYC, Intel Xeon).", "rev-vdW-DF2 force constants of an adsorbate by finite differences in the DFT code, 5 runs (118 atoms): 744 to 1,395 s each on 16 vCPUs (AMD EPYC, Intel Xeon)."]}